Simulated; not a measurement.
{"formula": "C12H10Br3N3O2", "space_group": "P-1", "property": "relaxed structure and formation energy", "method": {"name": "r²SCAN+rVV10", "program": "dft", "known_error": "On molecular and organic crystals with hydrogen in our tests, none with a Hubbard U, it put 14 formation energies 0.1 eV per atom below their measured enthalpies, and made volumes 5% too small, on average. Its competing phases and elements may have used any of our builds. Put on one zero, their energies agreed within 0.13 meV per atom in nine of ten, but about one magnetic run in fifty ended in another state."}, "notes": ["The hull is built from a list of measured and predicted phases of these elements, in the same method. Most of those were relaxed by a learned potential and then loosely by DFT, which in a few left the potential's cell as it was.", "The formation energy leaves out zero-point energy, which matters with so much hydrogen, and in our tests those of compounds rich in N–H bonds lay 0.06 to 0.19 eV per atom below their measured enthalpies.", "The cohesive energy is relative to free atoms, and not to free molecules.", "An organic compound can lie far above the hull and still keep, since its bonds change only over high barriers.", "The groups are judged by their atoms' distances, and leave out bonds to metals.", "A label such as C1 counts that element's sites, in the structure's order.", "The formation energy is relative to graphite, H₂ molecules, O₂ molecules, N₂ molecules and solid Br₂.", "Our list of phases has no other structure of this formula, so none was compared."], "caution": "Some of these results are doubtful; see the notes after them.", "values": {"formation_energy_eV_per_atom": -0.178, "energy_above_hull_meV_per_atom": 262, "cohesive_energy_eV_per_atom": 4.86, "band_gap_eV": 1.37, "gap_is_direct": false, "least_direct_gap_eV": 1.43, "density_g_per_cm3": 2.28, "volume_Å3_per_atom": 11.36, "magnetic_order": "none", "covalent_groups_of_non_metals_per_formula_unit": {"C12H8Br2N3O": 1, "H2O": 1}, "dimensions_of_bonding": 0, "is_polar": false, "nearest_neighbours_Å": {"H–O": 0.97, "H–N": 1.01, "C–H": 1.07, "C–O": 1.23, "C–N": 1.35, "C–C": 1.37, "C–Br": 1.89, "H–Br": 2.27}, "neighbours": {"C1, C3, C8 and C9": "1 H at 1.08 Å and 2 C at 1.37 to 1.39 Å (C–C–C 118 to 120°)", "C2": "1 H at 1.07 Å, 1 N at 1.36 Å and 1 C at 1.37 Å (N–C–C 121°)", "C4, C5, C6 and C12": "2 C at 1.38 to 1.47 Å and 1 N at 1.35 to 1.42 Å", "C7 and C10": "2 C at 1.37 to 1.42 Å (121 to 123° apart) and 1 Br at 1.89 to 1.90 Å", "C11": "1 O at 1.23 Å, 1 N at 1.35 Å and 1 C at 1.47 Å", "H1, H2, H3, H5 and H6": "1 C at 1.07 to 1.08 Å", "H4": "1 N at 1.03 Å, facing 1 Br at 2.27 Å (N–H···Br 175°)", "H7": "1 N at 1.02 Å, facing 1 O at 1.94 Å (N–H···O 160°)", "H8": "1 N at 1.01 Å, facing 1 Br at 2.60 Å (N–H···Br 148°)", "H9 and H10": "1 O at 0.97 Å, facing 1 Br at 2.35 to 2.38 Å (O–H···Br 174 to 178°)", "O1": "1 C at 1.23 Å", "O2": "2 H at 0.97 Å (104° apart)", "N1": "3 C (1 at 1.36, 1 at 1.38 and 1 at 1.42 Å)", "N2": "1 H at 1.03 Å and 2 C at 1.35 and 1.38 Å (C–N–C 124°)", "N3": "2 H at 1.01 and 1.02 Å (114° apart) and 1 C at 1.35 Å", "Br1": "1 H at 2.27 Å", "Br2 and Br3": "1 C at 1.89 to 1.90 Å"}, "lowest_mixture_of_other_formulas": [{"formula": "NH4Br", "space_group": "P-43m", "share_of_atoms": 0.45, "formation_energy_eV_per_atom": -0.6, "structure_is_from": "the Materials Project"}, {"formula": "C", "share_of_atoms": 0.367}, {"formula": "CO2", "space_group": "Pa-3", "share_of_atoms": 0.1, "formation_energy_eV_per_atom": -1.384, "structure_is_from": "the Materials Project"}, {"formula": "NH4Br3", "space_group": "Pnma", "share_of_atoms": 0.067, "formation_energy_eV_per_atom": -0.467, "structure_is_by_analogy": true}, {"formula": "N2", "space_group": "P4_2/mnm", "share_of_atoms": 0.017, "formation_energy_eV_per_atom": -0.047, "structure_is_from": "the Materials Project"}], "energy_above_that_mixture_meV_per_atom": 262}, "structure": {"cell": {"a": 7.275, "b": 9.707, "c": 10.575, "alpha": 88.63, "beta": 74.32, "gamma": 71.86}, "sites": [["C", "2i", 0.1063, 0.2345, 0.4699], ["C", "2i", 0.1067, 0.1752, 0.3533], ["C", "2i", 0.1855, 0.3475, 0.4696], ["C", "2i", 0.2119, 0.1495, 0.1144], ["C", "2i", 0.2204, 0.2338, 0.0044], ["C", "2i", 0.2364, 0.3484, 0.2358], ["C", "2i", 0.2366, 0.0005, 0.0972], ["C", "2i", 0.2349, 0.1735, 0.8824], ["C", "2i", 0.2409, 0.4085, 0.3516], ["C", "2i", 0.2559, 0.029, 0.8678], ["C", "2i", 0.2554, 0.4323, 0.1176], ["C", "2i", 0.2608, 0.9359, 0.973], ["H", "2i", 0.0387, 0.0924, 0.3496], ["H", "2i", 0.0391, 0.193, 0.5605], ["H", "2i", 0.1919, 0.3936, 0.5602], ["H", "2i", 0.2375, 0.4299, 0.9287], ["H", "2i", 0.2412, 0.2404, 0.7989], ["H", "2i", 0.2836, 0.5063, 0.345], ["H", "2i", 0.2821, 0.7261, 0.0273], ["H", "2i", 0.2887, 0.7537, 0.8664], ["H", "2i", 0.3323, 0.6706, 0.5441], ["H", "2i", 0.4755, 0.6523, 0.4052], ["O", "2i", 0.2795, 0.5516, 0.1203], ["O", "2i", 0.3617, 0.7234, 0.4656], ["N", "2i", 0.1888, 0.2219, 0.2356], ["N", "2i", 0.2276, 0.3732, 0.0127], ["N", "2i", 0.3005, 0.7913, 0.9515], ["Br", "2i", 0.2702, 0.5378, 0.7342], ["Br", "2i", 0.2739, 0.8679, 0.23], ["Br", "2i", 0.3098, 0.9458, 0.6961]], "relaxed_in": "r²SCAN+rVV10", "before_relaxation": {"source": "a measured one from the Crystallography Open Database", "space_group": "P-1", "cell": {"a": 7.507, "b": 9.744, "c": 10.782, "alpha": 88.49, "beta": 73.8, "gamma": 71.98}, "sites": [["C", "2i", 0.1146, 0.2316, 0.4612], ["C", "2i", 0.1158, 0.174, 0.3479], ["C", "2i", 0.1893, 0.3452, 0.459], ["C", "2i", 0.2134, 0.1506, 0.1102], ["C", "2i", 0.2241, 0.2334, 0.0019], ["C", "2i", 0.2364, 0.3482, 0.2307], ["C", "2i", 0.2384, 0.0009, 0.0921], ["C", "2i", 0.2379, 0.1744, 0.8825], ["C", "2i", 0.2417, 0.4077, 0.343], ["C", "2i", 0.2558, 0.0314, 0.8704], ["C", "2i", 0.2565, 0.4308, 0.1142], ["C", "2i", 0.2586, 0.939, 0.9712], ["H", "2i", 0.0617, 0.0998, 0.3495], ["H", "2i", 0.0644, 0.1953, 0.5393], ["H", "2i", 0.2041, 0.3791, 0.5342], ["H", "2i", 0.219, 0.4269, 0.9472], ["H", "2i", 0.2351, 0.2313, 0.8121], ["H", "2i", 0.2805, 0.4898, 0.3414], ["H", "2i", 0.3064, 0.7371, 0.0109], ["H", "2i", 0.3066, 0.7597, 0.8737], ["H", "2i", 0.3415, 0.7338, 0.5459], ["H", "2i", 0.455, 0.652, 0.412], ["O", "2i", 0.2841, 0.5476, 0.1172], ["O", "2i", 0.3545, 0.719, 0.4635], ["N", "2i", 0.1941, 0.2217, 0.2309], ["N", "2i", 0.2314, 0.3738, 0.0112], ["N", "2i", 0.295, 0.794, 0.9492], ["Br", "2i", 0.2608, 0.5361, 0.7336], ["Br", "2i", 0.2756, 0.8678, 0.2226], ["Br", "2i", 0.3001, 0.9508, 0.7005]]}}, "measured": ["Measured at 100 K: a = 7.507 Å, b = 9.744 Å, c = 10.782 Å, α = 88.49°, β = 73.80° and γ = 71.98° (Faizi and Parashchenko, Acta Crystallographica E, 2015; COD 2241220). The relaxed volume is 5.1% smaller. In the measured cell, the relaxed fractional coordinates put every atom but H within 0.12 Å of its measured place, and every H within 0.65 Å. A measured place of H is often rough, above all where it was found with X-rays, which hardly see H and put it too near the atom that it is bonded to."], "notes_on_the_results": {"notes": ["DFT reaches this structure both by itself and after a learned potential has taken the relaxation's first steps. No distortion of lower symmetry was looked for, except any that an order of spins or orbitals brings, so the crystal may be unstable against one.", "Its volume ends 5% smaller than in the measured structure from which it began. The calculation leaves out thermal and zero-point expansion.", "The strongest bonds, judged by their lengths, form separate C₁₂H₈ON₃Br₂ and H₂O groups and single Br atoms, and the shortest contact between those is H–O at 1.94 Å. That joins two of one kind of part, and not parts of different kinds. Between atoms other than H it is O–N at 2.91 Å.", "No moments survive from a start with parallel spins.", "The band gap is indirect, from the zone-boundary point k = (0.5, 0.5, 0.5) to Γ. The least direct gap lies at a point near k = (0.38, 0.52, −0.23). Here k is in the reciprocal axes of the conventional cell.", "In our tests on crystals of molecules, so narrow a gap in r²SCAN+rVV10 was typically 25 to 40% narrower than HSE06's, which may itself be too narrow."]}, "run_times": {"relaxation_and_ground_state": ["The learned potential PET-MAD, first guess at the structure, which DFT may not use (60 atoms): 30 s on 4 vCPUs (Intel Xeon).", "r²SCAN+rVV10 single point, 2 runs (60 atoms, 12 k-points, spin-polarised): 14 s each on 16 vCPUs (AMD EPYC).", "r²SCAN+rVV10 relaxation, 4 runs (60 atoms): from 10 s (18 k-points, 2 steps) to 34 s (12 k-points, 15 steps) on 16 vCPUs, summing to 92 s.", "r²SCAN+rVV10 single point with band energies, 3 runs (60 atoms, 18 k-points): from 9 s (bands at 15 k-points) to 45 s (bands at 52 k-points) on 16 vCPUs, summing to 96 s.", "Together these used 60 vCPU-minutes."]}}